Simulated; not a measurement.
{"formula": "SrBe2H6", "space_group": "C2/m", "property": "relaxed structure and formation energy", "method": {"name": "r²SCAN", "program": "dft", "known_error": "On compounds other than oxides and halides in our tests, it missed measured formation enthalpies by 0.06 eV per atom and volumes by 1.6% on average. Its competing phases and elements may have used any of our builds. Put on one zero, their energies agreed within 0.13 meV per atom in nine of ten, but about one magnetic run in fifty ended in another state."}, "notes": ["A learned potential took the relaxation's first steps, and DFT finished it. No distortion of lower symmetry was looked for, except any that an order of spins or orbitals brings, so the crystal may be unstable against one.", "The hull is built from a list of measured and predicted phases of these elements, in the same method. Most of those were relaxed by a learned potential and then loosely by DFT, which in a few left the potential's cell as it was.", "The formation energy leaves out zero-point energy, which matters with so much hydrogen.", "A label such as H1 counts that element's sites, in the structure's order.", "The formation energy is relative to fcc Sr (ferromagnetic in r²SCAN, unlike the real metal; the moments lower that metal by about 8 meV per Sr atom), hcp Be and H₂ molecules.", "Our list of phases has no other structure of this formula, so none was compared.", "The gap in r²SCAN is typically 20 to 30% too narrow, by our tests."], "structure": {"cell": {"a": 5.149, "b": 7.536, "c": 4.509, "beta": 100.33}, "sites": [["Sr", "2a", 0, 0, 0], ["Be", "4h", 0, 0.3628, 0.5], ["H", "4i", 0.3114, 0, 0.5687], ["H", "8j", 0.1268, 0.2788, 0.761]], "relaxed_in": "r²SCAN", "before_relaxation": {"source": "a calculated one from the Alexandria database", "space_group": "C2/m", "cell": {"a": 5.1, "b": 7.519, "c": 4.492, "beta": 100.23}, "sites": [["Sr", "2a", 0, 0, 0], ["Be", "4h", 0, 0.3625, 0.5], ["H", "4i", 0.3097, 0, 0.5715], ["H", "8j", 0.1301, 0.2782, 0.7622]]}}, "values": {"formation_energy_eV_per_atom": -0.333, "energy_above_hull_meV_per_atom": 41, "cohesive_energy_eV_per_atom": 2.93, "band_gap_eV": 3.54, "gap_is_direct": false, "least_direct_gap_eV": 4.18, "density_g_per_cm3": 2.16, "volume_Å3_per_atom": 9.56, "magnetic_order": "none", "dimensions_of_bonding": 3, "is_polar": false, "nearest_neighbours_Å": {"Be–H": 1.39, "Sr–H": 2.5}, "neighbours": {"Sr": "12 H at 2.50 to 2.77 Å", "Be": "4 H (2 at 1.39 and 2 at 1.49 Å) [BeH₄ tetrahedron, angles 92 to 126°]", "H1": "2 Be at 1.49 Å (88° apart) and 2 Sr at 2.73 and 2.77 Å", "H2": "1 Be at 1.39 Å and 2 Sr at 2.50 and 2.63 Å"}, "shortest_distances_of_other_pairs_Å": {"Be–Be": 2.07, "Sr–Be": 3.27}, "lowest_mixture_of_other_formulas": [{"formula": "SrBeH4", "space_group": "Pnma", "share_of_atoms": 0.667, "formation_energy_eV_per_atom": -0.516, "structure_is_by_analogy": true}, {"formula": "BeH2", "space_group": "Ibam", "share_of_atoms": 0.333, "formation_energy_eV_per_atom": -0.09, "structure_is_from": "the Materials Project"}], "energy_above_that_mixture_meV_per_atom": 41}, "notes_on_the_results": {"notes": ["Through its 12 H, Sr shares edges with 6 Sr and 4 Be, and corners with 8 Be. Through its 4 H, Be shares edges with 2 Sr and 1 Be, and corners with 4 Sr.", "The relaxed crystal is itself among the listed phases, one from Alexandria.", "No moments survive from a start with parallel spins.", "The band gap is indirect, from a point near k = (0.24, 0.19, 0.17) to Γ. The least direct gap lies at a point near k = (0.09, 0.01, 0.03). Here k is in the reciprocal axes of the conventional cell."]}, "run_times": {"relaxation_and_ground_state": ["The learned potential PET-MAD, first guess at the structure, which DFT may not use (9 atoms): 16 s on 4 vCPUs (AMD EPYC).", "r²SCAN single point, 2 runs (9 atoms): 11 s (5×5×5 k-mesh, spin-polarised) and 11 s (490 k-points) on 4 vCPUs (Intel Xeon).", "r²SCAN relaxation (9 atoms, 5×5×5 k-mesh, 6 steps): 9 s on 4 vCPUs (Intel Xeon).", "r²SCAN single point with band energies, 5 runs (9 atoms, 5×5×5 k-mesh): from 5 s (bands at 21 k-points) to 9 s (bands at 206 k-points) on 4 vCPUs (Intel Xeon), summing to 31 s.", "Together these used 5.2 vCPU-minutes."]}}